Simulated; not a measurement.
{"formula": "Cs2CaPaSe4", "space_group": "P2/m", "property": "electric field gradients and quadrupole couplings", "method": {"name": "r²SCAN+rVV10", "program": "dft", "known_error": "In our tests on 74 crystals, none a known magnet or with a U, 83 quadrupole couplings lay typically 10% from the measured ones, but small ones can be far off, and in four salts with nearly degenerate d orbitals Fe's Mössbauer splittings were mostly 1.6 to 3 times too large."}, "notes": ["The gradients are for atoms at rest. Vzz is the tensor's principal value of largest size. A coupling is the size of eQVzz/h, for the isotope's tabulated quadrupole moment Q (Stone, IAEA, INDC(NDS)-0833, 2021). A site's number counts its element's sites in the structure's order.", "Spin–orbit coupling is left out, which can move the gradients at and beside Pa. In our tests it moved some heavy elements' by next to nothing, and Bi's in Bi₂Se₃ by over half.", "The gradients are those of the magnetic state, whose order, uneven filling of the orbitals or slight distortion can give a site a gradient or an asymmetry that the structure's symmetry forbids. Where it makes a site's atoms differ, the largest is given. An NQR line leaves out the hyperfine field of that order, which would split it.", "The remaining notes are on the crystal's structure and ground state.", "Few compounds of Pa have been made, so a missing competing phase is likelier than usual.", "A partly filled 5f shell has several states in r²SCAN, and a calculation can end in one that is up to 0.1 eV per atom above the lowest, with another gap and another ranking of the magnetic orders.", "r²SCAN puts the filled 5f levels of protactinium too high and the empty ones too low, so the real gap may be much wider than r²SCAN's.", "With spin–orbit coupling a gap in r²SCAN+rVV10 is usually too narrow, so it needn't be nearer the real one than the gap without.", "r²SCAN+rVV10 can choose the wrong magnetic order, or give one to a crystal that really has none."], "caution": "Some of these results are doubtful; see the notes after them.", "structure": {"cell": {"a": 7.418, "b": 4.339, "c": 8.666, "beta": 106.77}, "sites": [["Cs", "1a", 0, 0, 0], ["Cs", "1e", 0.5, 0.5, 0], ["Ca", "1f", 0, 0.5, 0.5], ["Pa", "1g", 0.5, 0, 0.5], ["Se", "2m", 0.2424, 0, 0.6873], ["Se", "2n", 0.2796, 0.5, 0.3115]], "relaxed_in": "r²SCAN+rVV10", "starting_structure": "a calculated one from the Alexandria database"}, "values": {"sites": {"Cs1": {"Vzz_1e21_V_per_m2": -12.8, "asymmetry": 0.13, "isotope": "133Cs", "quadrupole_coupling_size_MHz": 1.06, "highest_NQR_line_MHz": 0.227}, "Cs2": {"Vzz_1e21_V_per_m2": -15.0, "asymmetry": 0.2, "isotope": "133Cs", "quadrupole_coupling_size_MHz": 1.24, "highest_NQR_line_MHz": 0.265}, "Ca": {"Vzz_1e21_V_per_m2": 0.98, "asymmetry": 0.06, "Vzz_axis": "along c", "isotope": "43Ca", "quadrupole_coupling_size_MHz": 0.964, "highest_NQR_line_MHz": 0.207}, "Pa": {"Vzz_1e21_V_per_m2": null}, "Se1": {"Vzz_1e21_V_per_m2": 1.06, "asymmetry": 0.19}, "Se2": {"Vzz_1e21_V_per_m2": -2.28, "asymmetry": 0.31}}}, "ground_state": {"method": "r²SCAN+rVV10", "program": "dft", "energy_above_hull_meV_per_atom": 0, "magnetic_order": "antiferromagnetic"}, "notes_on_the_results": {"notes": ["In 10²¹ V/m², Vzz comes out as −16.2 (asymmetry 0.91) at Pa. That isn't given as a value, since the f shell may be partly filled, and this calculation can't be relied on for which of its orbitals are filled.", "Where the asymmetry is near 1, Vzz's sign and axis say little.", "The remaining notes are on the crystal's structure and ground state.", "The ground state's moments on protactinium are the spins alone, without the orbital moments that spin–orbit coupling brings. The real moments on protactinium, and their order, may be quite different, or they may vanish."]}, "run_times": {"this_property": ["r²SCAN+rVV10 single point with electric field gradients (16 atoms, 75 k-points, spin-polarised): 81 s on 16 vCPUs (Intel Xeon)."]}}